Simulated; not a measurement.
{"formula": "La4BiSb2P", "space_group": "P2/m", "property": "Bader charges", "method": {"name": "r²SCAN+rVV10, with Bader's analysis of the density", "program": "our DFT code", "known_error": "In our tests on over 100 crystals, our DFT code's and VASP's mean charges of an element differed by 0.01 e in the median, and by about 0.3 e at most, in perchlorates, where our DFT code's match a calculation with all the electrons."}, "notes": ["Sites are numbered by element in the order of the structure's list, and are given only where an element's atoms differ by 0.05 e or more.", "A Bader charge is not an oxidation state: in a salt it's usually smaller, and in an alloy it also counts how the atoms share the space.", "Our own script averages the atoms' charges, and gives any maximum of the density on a bond between two like atoms of a non-metal or metalloid to those atoms.", "Electrons between the atoms, as in an electride, count as an atom's unless the density has a maximum there.", "The values leave out spin–orbit coupling."], "values": {"mean_charges_e": {"La": 1.61, "Bi": -1.51, "Sb": -1.59, "P": -1.77}, "charges_of_unlike_sites_e": {"La1": 1.64, "La2": 1.59}, "mean_basin_volumes_Å3": {"La": 24.2, "Bi": 44.4, "Sb": 44.4, "P": 37.0}}, "structure": {"cell": {"a": 7.883, "b": 4.543, "c": 7.898, "beta": 109.38}, "sites": [["La", "2m", 0.2379, 0, 0.7354], ["La", "2n", 0.2453, 0.5, 0.26], ["Bi", "1a", 0, 0, 0], ["Sb", "1e", 0.5, 0.5, 0], ["Sb", "1g", 0.5, 0, 0.5], ["P", "1f", 0, 0.5, 0.5]], "relaxed_in": "r²SCAN+rVV10", "starting_structure": "a calculated one from the Alexandria database"}, "ground_state": {"method": "r²SCAN+rVV10", "program": "our DFT code", "energy_above_hull_meV_per_atom": 45, "magnetic_order": "none"}, "notes_on_the_results": {"notes": ["The remaining notes are on the crystal's structure and ground state.", "Spin–orbit coupling takes the ground state's density of states at the Fermi level from 0.07 to 0.09 per eV per atom."]}, "run_times": {"this_property": ["Our DFT code, r²SCAN+rVV10 single point with Bader charges (8 atoms, 336 k-points): 20 s on 16 vCPUs (AMD EPYC)."]}}